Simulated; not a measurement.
{"formula": "SrPb2Sb2", "space_group": "R-3m", "property": "plasma frequency and Fermi velocity", "method": {"name": "r²SCAN+rVV10", "program": "The DFT code and BoltzTraP2 26.3.1", "known_error": "In our tests on 28 metals, its plasma frequencies missed the measured ones by 13% in the median and were mostly too high, most of all in the magnets Fe and FeSn, at 1.7 and 2.6 times the measured."}, "notes": ["The remaining notes are on the crystal's structure and ground state.", "The ground state's two gaps alone don't show whether spin–orbit coupling has inverted the bands."], "caution": "Some of these results are doubtful; see the notes after them.", "structure": {"cell": {"a": 4.569, "c": 28.608}, "sites": [["Sr", "3a", 0, 0, 0], ["Pb", "6c", 0, 0, 0.209], ["Sb", "6c", 0, 0, 0.4052]], "relaxed_in": "r²SCAN+rVV10", "starting_structure": "a calculated one from the Alexandria database"}, "values": {"plasma_frequency_eV": null, "rms_fermi_velocity_1e5_m_per_s": null, "resistivity_times_mean_free_path_1e-16_ohm_m2": null}, "ground_state": {"method": "r²SCAN+rVV10", "program": "dft", "energy_above_hull_meV_per_atom": 0, "magnetic_order": "none"}, "notes_on_the_results": {"notes": ["BoltzTraP2 interpolated the bands from 1008 irreducible k-points. The sums over the Fermi surface are at 300 K, without spin–orbit coupling. The plasma frequency is Drude's, unscreened. All electrons are taken to have one mean free path λ, which isn't calculated. Correlations that make electrons heavier are left out. The figures below failed a check, so they are only a guide, and aren't given as values.", "The plasma frequency is 0.16 eV in the ab plane and 0.09 along c, with a root mean square of 0.14. The root-mean-square velocity is 2.65 × 10⁵ m/s. On their own k-mesh, these sums have 0.004 states per eV and atom at the Fermi level.", "The resistivity times λ is 5800 × 10⁻¹⁶ Ω m² in the ab plane and 13000 along c, with a harmonic mean of 7100. A product of over 999 isn't given as a value, since it is only rough, and the k-mesh's noise can make it far too low.", "With under 0.02 states per eV and atom at the Fermi level the sums are unsure, since the k-meshes may miss or misjudge such small pockets of carriers. The valence and conduction bands overlap by next to nothing, if at all, so the number of carriers depends strongly on the temperature.", "A plasma frequency under 0.2 eV may be mostly the k-mesh's noise.", "The remaining notes are on the crystal's structure and ground state.", "The ground state's bands, in r²SCAN+rVV10, touch or overlap only slightly, and that functional can close a real gap."]}, "run_times": {"this_property": ["r²SCAN+rVV10 single point with band energies (5 atoms, 338 k-points, bands at 50 k-points): 19 s on 4 vCPUs (Intel Xeon).", "r²SCAN+rVV10 single point with band energies, 6 runs (5 atoms, 338 k-points): from 11 s (bands at 144 k-points) to 19 s (bands at 319 k-points) on 16 vCPUs (Intel Xeon), summing to 94 s.", "BoltzTraP2, band interpolation and Boltzmann transport, 4 runs (5 atoms, 2 bands): from 2 s (50 irreducible k-points) to 6 s (1,008 irreducible k-points) on 4 vCPUs, summing to 13 s.", "Together these used 27 vCPU-minutes."]}}